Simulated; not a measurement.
{"formula": "CeSn3", "space_group": "Pm-3m", "property": "the elastic constants, and the bulk, shear and Young's moduli, in a hybrid", "method": {"name": "small strains in a hybrid, starting from the crystal as relaxed in B3LYP", "program": "dft", "run_in": "B3LYP", "in_general": "The crystal is strained slightly along each independent direction, in the hybrid that relaxed it and its own magnetic order. Each cell's atoms are relaxed on a coarse k-mesh, and r²SCAN's change of stress on a fine one corrects for that, except in a magnetic or correlated insulator, or where a strain nearly closes r²SCAN's gap. The moduli are Hill's means at 0 K. The DFT code relaxes the crystal and each strained cell's atoms, and gives the stresses. Our own scripts combine them and fit the constants."}, "caution": "Some of these results are doubtful; see the notes after them.", "values": {"bulk_modulus_in_GPa": null, "shear_modulus_in_GPa": null, "Young's_modulus_in_GPa": null}, "structure": {"cell": {"a": 4.852}, "sites": [["Ce", "1a", 0, 0, 0], ["Sn", "3c", 0, 0.5, 0.5]], "relaxed_in": "B3LYP", "starting_structure": "a measured one from the Crystallography Open Database"}, "notes_on_the_results": {"notes": ["There are no reliable elastic constants in B3LYP. A strained cell lies 30.5 meV per atom higher than it would if its stress were linear in the strain, so the stresses give no reliable elastic constants. That can happen where a strain lets an open shell's orbitals or spins settle into another state, or where the crystal is near an instability.", "A linear fit to the stresses all the same gives, in GPa, C₁₁ = 69.1, C₁₂ = 46.3, C₄₄ = 18.8 (atoms relaxed under strains of about 2%, averaged over magnetic domains). Hill's mean of those gives a bulk modulus of 53.9 GPa and a shear modulus of 15.4 GPa. These numbers may be far off, and don't count as results."]}, "run_times": {"this_calculation": ["r²SCAN relaxation in a fixed cell for the elastic constants, 5 runs (8 atoms, 1,400 k-points, spin-polarised, 1 step): 4.4 to 12 min each on 16 vCPUs, summing to 33 min.", "B3LYP relaxation in a fixed cell for the elastic constants, 5 runs (8 atoms, 54 k-points, spin-polarised, 1 step): 3.5 to 24 min each on 16 vCPUs, summing to 44 min.", "r²SCAN single point for the elastic constants, 9 runs (8 atoms, spin-polarised): from 79 s (54 k-points) to 4.2 min (108 k-points) on 4 vCPUs (Intel Xeon), summing to 29 min.", "r²SCAN single point for the elastic constants, 5 runs (8 atoms, 1,400 k-points, spin-polarised): 2.2 to 9.8 min each on 16 vCPUs, summing to 24 min.", "B3LYP single point for the elastic constants, 4 runs (8 atoms, 108 k-points, spin-polarised): 7.9 to 22 min each on 16 vCPUs, summing to 55 min.", "Together these used 44 vCPU-hours."]}}